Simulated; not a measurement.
{"formula": "Y3Al5O12", "space_group": "Ia-3d", "property": "the electronic and static permittivities, Born charges and optical vibrations at Γ", "method": {"name": "the dielectric response, starting from the crystal as relaxed in PBE+D3", "program": "our DFT code", "run_in": "PBE+D3", "as_run": ["Our DFT code calculated the response to a field and the vibrations at Γ by perturbation theory in PBE+D3, for the relaxed crystal."], "by_quantity": ["birefringence: PBE+D3, of the electrons alone, at long wavelengths; in size", "refractive index: PBE+D3, of the electrons alone, at long wavelengths"], "in_general": "Perturbation theory gives the electronic permittivity and, except in most magnets, the Born charges. Where it can't take the ground state's functional, another stands in. Harmonic vibrations give the ions' part. Against measurements, r²SCAN's electronic permittivity was typically 5% off (HSE06's 2%), at worst 31% high or 66% low, and the top frequency 3%. Across 120 crystals, r²SCAN's static permittivity was typically 4% off below 20, and 21% above. Our DFT code gives the electrons' response and force constants. A repeat uses VASP. Our own scripts take slopes where runs give only forces or Berry phases, impose symmetry and sum rules, find the modes, and apply Gonze and Lee's formulas."}, "notes": ["Our DFT code calculated the response to a field and the vibrations at Γ by perturbation theory in PBE+D3, for the relaxed crystal."], "values": {"electronic_permittivity": 3.63, "static_permittivity": 11.8, "refractive_index": 1.905, "birefringence": 0, "lowest_optical_vibration_at_Γ_in_cm⁻¹": 116, "highest_vibration_at_Γ_without_the_longitudinal_shift_in_cm⁻¹": 847, "highest_vibration_at_Γ_with_the_longitudinal_shift_in_cm⁻¹": 847}, "structure": {"cell": {"a": 12.03}, "sites": [["Y", "24c", 0.125, 0, 0.25], ["Al", "16a", 0, 0, 0], ["Al", "24d", 0.375, 0, 0.25], ["O", "96h", 0.0304, 0.0511, 0.649]], "relaxed_in": "PBE+D3", "starting_structure": "a measured one from the Crystallography Open Database"}, "notes_on_the_results": {"notes": ["Electronic permittivity ε∞, with the ions held: 3.63. Well below the gap and above the vibrations, the mean gives a refractive index of 1.905.", "Born charges in e, as means over directions: Y +3.68, Al1 +3.03 (principal values +2.84, +2.84 and +3.40), Al2 +2.68 (principal values +2.51, +2.51 and +3.04), O −2.10 (principal values −2.28, −2.08 and −1.93).", "Static permittivity, with the ions free and the cell held: 11.8. Of the 8.14 that the ions add to the mean, 1.74 comes from the vibration at 155 cm⁻¹ (kinetic energy 61% Y, 20% O and 19% Al), 1.05 from that at 441 cm⁻¹ (68% Al and 29% O) and 0.97 from that at 424 cm⁻¹ (65% O and 34% Al). The polar vibrations' mean frequency, weighted by what each adds and taken over inverse squares, is 255 cm⁻¹.", "Optical vibrations at Γ, without the longitudinal shift, run from 116 to 847 cm⁻¹, and number 237. The lowest one's kinetic energy is 82% Y and 12% O, and the highest one's 59% O and 41% Al. With the field that a long polar wave brings, the polar vibrations reach 835 cm⁻¹ at most, so the highest frequency is still the 847 of one that isn't polar."]}, "run_times": {"this_calculation": ["Our DFT code, PBE+D3 DFPT Γ-point phonons, permittivity and Born charges with their ground state (80 atoms, 3×3×3 k-mesh): 31 min on 16 vCPUs (Intel Xeon)."]}}